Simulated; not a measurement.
{"formula": "PrSF", "space_group": "P4/nmm", "property": "lattice thermal conductivity", "of": {"temperature_K": 600}, "method": {"name": "the phonons' Boltzmann equation with three-phonon, four-phonon and isotope scattering, and wave-like tunnelling between branches, on forces from r²SCAN", "program": "Our DFT code, phono3py 4.13 and FourPhonon 1.3, with our own scripts for the force constants", "known_error": "In our test of r²SCAN near 300 K on 7 crystals with such strongly damped phonons, it was typically a factor of 1.4 from the measured value, and mostly too low."}, "notes": ["The conductivity is a mean over directions, for the perfect lattice as it is at 0 K, whether or not that survives to this temperature.", "The force constants were fitted to the forces in 108 randomly displaced supercells, with Born charges found by perturbation theory in our DFT code with r²SCAN.", "The strongest bonds set the cubic forces' share, which says little of a loosely held atom.", "The carriers' medians are weighted by the heat that each mode carries, and that of the free path needn't be the product of the other two. These medians follow whichever modes still carry the heat, so more scattering can raise them.", "Branches are counted from the lowest at each wavevector.", "The phonons' mesh has 2,025 wavevectors, and a listed mode's share of the heat is that of all its equivalent wavevectors together. The modes nearest Γ also stand for the longer waves that the mesh misses, so their shares, and those of the lowest frequencies, depend on the mesh.", "Tunnelling between branches is in the conductivity, and is left out of the shares of the heat and of the medians.", "The 4f levels of Pr, which scatter phonons and hold heat in a real crystal, are left out.", "Wavevectors q are in the reciprocal axes of the conventional cell.", "Our tests of these vibrations against measurement had no crystal with a partly filled 4f shell in the core.", "The remaining notes are on the crystal's structure and ground state.", "Pr is calculated as trivalent, with its 4f electrons held in the core, so their moment and levels are left out. Its PAW file is pslibrary's, regenerated with an added f projector that was set by agreement with VASP.", "Pr's filled 4f level can really lie above the anions' bands, and narrow the gap greatly.", "The gap in r²SCAN is typically 20 to 30% too narrow, by our tests."], "caution": "Some of these results are doubtful; see the notes after them.", "values": {"conductivity_W_per_m_K": 2.7, "conductivity_by_axis_W_per_m_K": {"a": 2.8, "b": 2.8, "c": 2.5}, "isotopically_pure_conductivity_W_per_m_K": 2.7, "conductivity_in_100_nm_grains_W_per_m_K": 2.2, "conductivity_by_axis_within_one_100_nm_grain_W_per_m_K": {"a": 2.3, "b": 2.3, "c": 2.0}, "frequency_below_which_heat_is_carried_in_100_nm_grains_cm-1": {"50%": 78, "90%": 208}, "percent_of_heat_by_the_lowest_three_branches_in_100_nm_grains": 69, "lattice_thermal_diffusivity_mm2_per_s": 1.2, "isochoric_heat_capacity_MJ_per_m3_K": 2.19, "heat_carriers": {"median_free_path_nm": 12, "median_speed_km_per_s": 2.8, "median_lifetime_ps": 3.8, "percent_of_heat_capacity_that_carries_half_the_heat": 1.5}, "frequency_below_which_heat_is_carried_cm-1": {"50%": 68, "90%": 167}, "percent_of_heat_by_frequency_cm-1": {"0 to 50": 34, "50 to 100": 39, "100 to 150": 14, "150 to 200": 4, "200 to 250": 4, "250 to 300": 3, "over 300": 2}, "percent_of_heat_by_branch": {"1": 23, "2": 22, "3": 30, "4": 6, "5": 7, "6": 3, "7 to 18": 10}, "modes_that_carry_the_most_heat": [{"branch": 3, "at": "q = (1/15, 0, 0)", "equivalent_wavevectors": 4, "frequency_cm-1": 31, "speed_km_per_s": 5.5, "lifetime_ps": 25, "percent_of_heat": 4.2}, {"branch": 3, "at": "q = (1/15, 0, 1/9)", "equivalent_wavevectors": 8, "frequency_cm-1": 42, "speed_km_per_s": 5.4, "lifetime_ps": 12, "percent_of_heat": 3.1}, {"branch": 1, "at": "q = (1/15, 0, 1/9)", "equivalent_wavevectors": 8, "frequency_cm-1": 21, "speed_km_per_s": 2.7, "lifetime_ps": 36, "percent_of_heat": 2.5}, {"branch": 3, "at": "q = (0, 0, 1/9)", "equivalent_wavevectors": 2, "frequency_cm-1": 27, "speed_km_per_s": 5.1, "lifetime_ps": 34, "percent_of_heat": 2.3}, {"branch": 3, "at": "q = (1/15, 1/15, 1/9)", "equivalent_wavevectors": 8, "frequency_cm-1": 53, "speed_km_per_s": 5.3, "lifetime_ps": 7.8, "percent_of_heat": 1.9}, {"branch": 3, "at": "q = (1/15, 1/15, 0)", "equivalent_wavevectors": 4, "frequency_cm-1": 45, "speed_km_per_s": 5.5, "lifetime_ps": 13, "percent_of_heat": 1.9}, {"branch": 3, "at": "q = (2/15, 1/15, 1/9)", "equivalent_wavevectors": 16, "frequency_cm-1": 74, "speed_km_per_s": 5.0, "lifetime_ps": 4.6, "percent_of_heat": 1.6}, {"branch": 1, "at": "q = (1/15, 0, 0)", "equivalent_wavevectors": 4, "frequency_cm-1": 17, "speed_km_per_s": 3.0, "lifetime_ps": 28, "percent_of_heat": 1.4}], "heat_capacity_weighted_anharmonic_linewidth_percent_of_frequency": 4.4, "cubic_forces_at_classical_thermal_displacements_percent_of_harmonic": 21, "four_phonon_percent_of_heat_carrying_phonons_scattering": 9, "tunnelling_percent_of_conductivity": 8}, "structure": {"origin_choice": 2, "cell": {"a": 3.988, "c": 6.969}, "sites": [["Pr", "2c", 0.25, 0.25, 0.2285], ["S", "2c", 0.25, 0.25, 0.6495], ["F", "2a", 0.75, 0.25, 0]], "relaxed_in": "r²SCAN", "starting_structure": "a measured one from the Crystallography Open Database"}, "ground_state": {"method": "r²SCAN", "program": "our DFT code", "energy_above_hull_meV_per_atom": 0, "magnetic_order_without_4f_moments": "none"}, "repeats": [{"of": "the phonons' Boltzmann equation", "report": ["Lattice thermal conductivity at 600 K: 2.58 W/(m K), as a mean over directions. phono3py solved the phonons' Boltzmann equation with three-phonon and isotope scattering, and FourPhonon's rates of four-phonon scattering. The force constants were fitted to the forces of VASP's r²SCAN in 108 randomly displaced supercells, with Born charges found by perturbation theory in our DFT code with r²SCAN. VASP repeated the displaced supercells, on our DFT code's structure, and its restoring forces differ by 1.3%. The whole fit was made again, to its forces alone.", "It is 2.67 in the plane of a and b, and 2.41 along c.", "The heat capacity is 2.19 MJ/(m³ K). In displacements as large as classical thermal motion's, the cubic forces are 21% of the harmonic ones. The strongest bonds set that figure, which says little of a loosely held atom. Over all the modes, most of which carry little heat, the phonons' widths are on average 4.6% of their frequencies. Four-phonon collisions make 9% of the scattering of those that carry the heat.", "Half of the heat is carried by phonons below 68 cm⁻¹, and nine tenths below 170, in a spectrum that reaches 402. Half is carried by free paths of over 11 nm, in modes that hold 1.5% of the heat capacity. Half is carried by phonons that are faster than 2.7 km/s, and half by those that live longer than 3.7 ps. These medians follow whichever modes still carry the heat, so more scattering can raise them.", "It would be 10% higher without four-phonon scattering, the same with one isotope of each element, and 1% lower by relaxation times, which treat every collision as resisting the flow. Tunnelling between modes gives 9% of it, or 0.22 W/(m K), which is left out of the shares of the heat above. Our own correction for the longest sound waves, which phono3py's mesh samples poorly, gives 9% of it. In grains of 100 nm, whose walls scatter every phonon, it is 2.13 W/(m K), or 83% as much. That includes 0.22 W/(m K) of tunnelling, which was calculated again with the walls' scattering added to the modes' widths. Tunnelling isn't calculated again for the mean values without four-phonon scattering and with one isotope of each element, but is held at 0.22 W/(m K).", "At 600 K its phonons are strongly damped. Heat then also shifts their frequencies, which is left out, and can change the value by a third or more. The 4f levels of Pr, which scatter phonons in a real crystal, are left out.", "The f projector that our DFT code uses for Pr was set by agreement with VASP, so the two codes aren't wholly independent here.", "Any Born charges are our DFT code's, and the same programs solved the Boltzmann equation for both."], "run_times": {"this_calculation": ["phono3py and FourPhonon, phonon Boltzmann transport with three-phonon scattering and randomly sampled four-phonon processes, after a fit of force constants to given forces (6 atoms, 2,025 three-phonon q-points): 3.2 min on 16 vCPUs (Intel Xeon)."]}}], "notes_on_the_results": {"notes": ["The conductivity would be 10% higher without four-phonon scattering, and 1% lower in the relaxation-time approximation.", "Our own correction for the longest sound waves, which phono3py's mesh samples poorly, gives 9% of the conductivity.", "The grains' walls are taken to scatter every phonon. The conductivity in grains includes 0.22 W/(m K) of tunnelling, which was calculated again with the walls' scattering added to the modes' widths. The values by axis within one grain include tunnelling.", "Tunnelling isn't calculated again for the mean values without four-phonon scattering and with one isotope of each element, but is held at 0.22 W/(m K).", "By the fitted force constants, the lowest optical mode at Γ is 94 cm⁻¹, moving the atoms mostly perpendicular to c, with 94% of its kinetic energy on Pr; and the lowest mode of the waves that double the cell, at Z, is 60 cm⁻¹, moving the atoms mostly perpendicular to c, with 84% of its kinetic energy on Pr and 10% on F. A mode can be low because its atoms are heavy, so these shares needn't show which atom is held most loosely.", "At 600 K its phonons are strongly damped. Heat then also shifts their frequencies, which is left out, and can change the value by a third or more.", "A separate calculation of its harmonic spectrum, by frozen waves, found no imaginary mode at its own wavevectors."]}, "run_times": {"this_property": ["Our DFT code, r²SCAN single point, 110 runs: from 9 s (18 atoms, 18 k-points) to 25 s (30 atoms, 16 k-points) on 4 vCPUs (AMD EPYC), summing to 29 min.", "Our DFT code, r²SCAN single point, 2 runs (30 atoms, 3×3×3 k-mesh): 12 to 16 s each on 16 vCPUs (AMD EPYC).", "Our DFT code, r²SCAN DFPT permittivity and Born charges with their ground state (6 atoms, 128 k-points, 128-point k-mesh for the field's response in a reduced basis, 480-point k-mesh for the sum of the electric susceptibility): 84 s on 4 vCPUs (AMD EPYC).", "phono3py and FourPhonon, phonon Boltzmann transport with three-phonon scattering and randomly sampled four-phonon processes, after a fit of force constants to given forces (6 atoms, 2,025 three-phonon q-points): 3.5 min on 16 vCPUs (Intel Xeon)."]}}